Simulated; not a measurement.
{"formula": "Cs3ErY2S6", "space_group": "C2/m", "property": "refractive index and optical absorption", "method": {"name": "r²SCAN+rVV10 by independent particles, moved to HSE06's gap, without excitons, local fields, phonons or spin–orbit coupling", "program": "our DFT code", "known_error": "We have no test with 4f electrons held in the core, and in our tests on 54 other crystals with direct gaps over 1.2 eV, it missed the refractive index measured below the gap by 3% on average."}, "notes": ["The 4f electrons of Er are held in the core, so every transition from or to them is missing, and the real crystal can absorb light below these onsets.", "The onsets share the error of HSE06's gap. In our tests on six semiconductors with 4f electrons in the core, HSE06's gap was narrower than the measured one, mostly an edge of absorption, by 0.35 eV on average and by up to 0.6.", "Coordinates of k are in the reciprocal axes of the conventional cell.", "The remaining notes are on the crystal's structure and ground state.", "Er is calculated as trivalent, with its 4f electrons held in the core, so their moment and levels are left out. Its PAW file is pslibrary's, regenerated with an added f projector that was set by agreement with VASP.", "The gap in r²SCAN+rVV10 is usually too narrow, but the 4f levels that are left out, above all Pr's and Tb's, can really lie inside a wide gap, and make the real one narrower still."], "values": {"refractive_index_at_long_wavelengths": 2.17, "electronic_permittivity": 4.7, "refractive_index_at_589_nm": 2.26, "refractive_index_at_589_nm_by_polarisation": {"perpendicular to the ab plane": 2.22, "along a": 2.28, "along b": 2.28}, "birefringence_at_long_wavelengths": 0.048, "birefringence_at_589_nm": 0.06, "abbe_number": 16, "onset_of_direct_absorption_at_1_per_μm_eV": 3.65, "onset_above_band_gap_eV": 0.61, "onset_of_direct_absorption_at_10_per_μm_eV": 3.81, "direct_absorption_at_589_nm_per_μm": 0, "efficiency_of_an_ideal_solar_cell_0.5_μm_thick_by_direct_absorption_percent": 0.6}, "structure": {"cell": {"a": 7.009, "b": 12.139, "c": 8.35, "beta": 106.25}, "sites": [["Cs", "2a", 0, 0, 0], ["Cs", "4g", 0, 0.3329, 0], ["Er", "2d", 0, 0.5, 0.5], ["Y", "4h", 0, 0.1666, 0.5], ["S", "4i", 0.2303, 0, 0.6828], ["S", "8j", 0.226, 0.3348, 0.6824]], "relaxed_in": "r²SCAN+rVV10", "starting_structure": "a calculated one from the Alexandria database"}, "ground_state": {"method": "r²SCAN+rVV10", "program": "our DFT code", "energy_above_hull_meV_per_atom": 3, "magnetic_order_without_4f_moments": "none"}, "notes_on_the_results": {"notes": ["Every transition is moved up by 0.63 eV, which makes the least direct gap 3.39 eV, as in HSE06. The band gap in HSE06 is 3.04 eV, and without phonons nothing is absorbed between the two.", "The transition across r²SCAN+rVV10's least direct gap, at a point near k = (0.5, 0.39, −0.5), is forbidden or nearly so: its Kane energy 2|p|²/m is under 0.01 eV. The first transition at that point whose mean Kane energy is 1 eV or more lies 0.29 eV higher.", "The polarisations' onsets lie close together: their spread, from where one reaches 1 per μm to where all do, is 0.04 eV.", "Up to 10 eV, the mean ε₂, smoothed by 0.1 eV, has peaks of 5.1 at 4.7 eV and 8.4 at 7.8 eV.", "Sunlight (AM1.5G) offers 1.6 mA/cm² above the band gap of 3.04 eV, of which a film 500 nm thick on a mirror, with no reflection at its front, absorbs 0.2 by direct transitions. With only the radiative loss of a perfect absorber with that gap, a film's efficiency would be 0.6%. With so indirect a gap a real film also absorbs with a phonon's help, as silicon does, and could be far more efficient."]}, "run_times": {"this_property": ["Our DFT code, HSE06 single point with band energies (12 atoms, 30 k-points, bands at 5 k-points): 3.0 min on 16 vCPUs (Intel Xeon).", "Our DFT code, r²SCAN+rVV10 single point with independent-particle optics (12 atoms, 48 k-points, 124 bands, k·p interpolation between the k-points): 1.8 min on 4 vCPUs (Intel Xeon).", "Our DFT code, r²SCAN+rVV10 single point with independent-particle optics (12 atoms, 48 k-points, 1 k-point for the optics, 41 empty bands): 53 s on 4 vCPUs (Intel Xeon).", "Together these used 59 vCPU-minutes."]}}